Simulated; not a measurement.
{"formula": "Ba6As2N", "space_group": "P2_1/c", "property": "electric field gradients and quadrupole couplings", "method": {"name": "r²SCAN+rVV10", "program": "dft", "known_error": "In our tests on 74 crystals, none a known magnet or with a U, 83 quadrupole couplings lay typically 10% from the measured ones, but small ones can be far off, and in four salts with nearly degenerate d orbitals Fe's Mössbauer splittings were mostly 1.6 to 3 times too large."}, "notes": ["The gradients are for atoms at rest. Vzz is the tensor's principal value of largest size. A coupling is the size of eQVzz/h, for the isotope's tabulated quadrupole moment Q (Stone, IAEA, INDC(NDS)-0833, 2021). A site's number counts its element's sites in the structure's order.", "The gradients are those of the magnetic state, whose order, uneven filling of the orbitals or slight distortion can give a site a gradient or an asymmetry that the structure's symmetry forbids. Where it makes a site's atoms differ, the largest is given. An NQR line leaves out the hyperfine field of that order, which would split it.", "The remaining notes are on the crystal's structure and ground state.", "r²SCAN+rVV10 can give a metal moments that are too large, or that the real one lacks, and can choose the wrong order."], "caution": "Some of these results are doubtful; see the notes after them.", "structure": {"cell": {"a": 7.396, "b": 8.832, "c": 12.287, "beta": 124.67}, "sites": [["Ba", "4e", 0.1282, 0.035, 0.2476], ["Ba", "4e", 0.2013, 0.708, 0.056], ["Ba", "4e", 0.3663, 0.1527, 0.0542], ["As", "4e", 0.3016, 0.1134, 0.7429], ["N", "2a", 0, 0, 0]], "relaxed_in": "r²SCAN+rVV10", "starting_structure": "a calculated one from the Alexandria database"}, "values": {"sites": {"Ba1": {"Vzz_1e21_V_per_m2": 7.64, "asymmetry": 0.69, "isotope": "137Ba", "quadrupole_coupling_size_MHz": 43.6, "highest_NQR_line_MHz": 23.5}, "Ba2": {"Vzz_1e21_V_per_m2": 15.3, "asymmetry": 0.63, "isotope": "137Ba", "quadrupole_coupling_size_MHz": 87.0, "highest_NQR_line_MHz": 46.3}, "Ba3": {"Vzz_1e21_V_per_m2": -8.55, "asymmetry": 0.7, "isotope": "137Ba", "quadrupole_coupling_size_MHz": 48.8, "highest_NQR_line_MHz": 26.3}, "As": {"Vzz_1e21_V_per_m2": 3.98, "asymmetry": 0.97, "isotope": "75As", "quadrupole_coupling_size_MHz": 29.9, "highest_NQR_line_MHz": 17.2}, "N": {"Vzz_1e21_V_per_m2": -1.11, "asymmetry": 0.96, "isotope": "14N", "quadrupole_coupling_size_MHz": 0.549, "highest_NQR_line_MHz": 0.543}}}, "ground_state": {"method": "r²SCAN+rVV10", "program": "dft", "energy_above_hull_meV_per_atom": 19, "magnetic_order": "ferromagnetic", "kind_of_order_is_decided_in_this_method": false}, "notes_on_the_results": {"notes": ["By Löwdin's projections, As's p orbital along the axis of Vzz holds 1.31 electrons, and the two across it 1.33 each on average. These counts move charge from anions to cations, so they compare only between sites with like neighbours, and to about 0.03 electron. In our tests an imbalance of under 0.2 electron followed the gradient poorly.", "At Ba1, Ba2, Ba3 and N, a coarser mesh of k-points may change the gradient by up to a quarter, or by 0.04 × 10²¹ V/m² where it is small.", "Where the asymmetry is near 1, Vzz's sign and axis say little.", "The remaining notes are on the crystal's structure and ground state.", "The magnetic order is undecided, since the lowest states are too close to rank with confidence."]}, "run_times": {"this_property": ["r²SCAN+rVV10 single point with electric field gradients, 2 runs (18 atoms, spin-polarised): 2.3 min (144 k-points) and 3.4 min (280 k-points) on 16 vCPUs (AMD EPYC).", "r²SCAN+rVV10 single point (18 atoms, 144 k-points, spin-polarised): 3.2 min on 16 vCPUs (AMD EPYC).", "Together these used 2.4 vCPU-hours."]}}